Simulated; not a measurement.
{"material": "amorphous B₀.₆P₀.₄O₁.₉ on monolayer WSe₂", "family": "amorphous insulators on monolayer channels", "design": {"channel": "WSe2", "host": "B", "guest": "P", "share": 0.4, "nitrogen": 0}, "what": "one periodic stack of amorphous B₀.₆P₀.₄O₁.₉ and monolayer WSe₂, with two interfaces", "formula": "W12B30H8O99P20Se24", "method": "A stack is periodic, with one perfect trigonal prismatic sheet of 12 formula units between the two faces of a film of the insulator. The film was melted and quenched alone by the learned potential PET-MAD, with every mass set to 25 u, and four hydrogens on each face, which extra anions balance (two H₂O in an oxide). Restraints kept it within 21 Å, the anions apart, and each hydrogen on an anion near its face. That potential, with D3's dispersion, laid the sheet on the film and set the stack's height. Then r²SCAN+rVV10 relaxed its atoms for up to about eight steps at Γ, and r²SCAN at one other k-point lined up the sheet and the film's middle by the potentials at their atoms. The insulator's edges are medians over 6 cells of the glass alone, which PET-MAD quenched and r²SCAN relaxed. They are from PBE0 with 1/ε∞ of exact exchange, in one snapshot of PET-MAD's zero-point and 300 K vibrations. The sheet is cut from the 2H crystal, as r²SCAN+rVV10 relaxes that. Its edges are the free sheet's in HSE06, each moved as spin–orbit coupling moves r²SCAN's. The code is our DFT code, but for the crystal, the spin–orbit shifts and the glass's ε∞, which are VASP's.", "check_against_measurements": {"summary": "This method failed its check, against 20 barriers for holes by photoemission on MoS₂ and WS₂ of one or more layers. A change of insulator was 1.31 eV off (root mean square), where 0.5 was allowed and predicting no change gives 1.28. The values were 1.0 eV off, and the worst, one each of TiO₂ and ZnO, 2.5 eV. Three changes of channel on silica were 0.95 eV off, against 0.57. Six conduction edges by internal photoemission were from 0.4 eV too low to 1.4 eV too high. These figures are from before hydrogen was tethered to the anions in the melt. The channel's gap, which the barrier for electrons subtracts, is unchecked, as are the density, the permittivity and the bonds.", "properties": {}}, "caveats": ["The barriers rest on the dipoles of the film's faces, which the potential and the assumed amount of hydrogen set, and the standard errors leave that out. The potential feels no long-range field, and nothing keeps a film unpolarised. So a stack's barriers are for the film's middle, between faces whose own can differ by 2 eV. An insulator that is grown on a sheet may meet it quite differently, and its screening of the sheet's gap isn't included.", "A stack has a gap if r²SCAN gives it over 0.3 eV at its one k-point. The others are averaged in, and the mean is unsound if they are the majority.", "By our own rule, a cell is partly crystallised if its cations' strongest Bragg peak is over half a perfect crystal's. Glassy ones have 0.15 to 0.4 of it, and some lie between.", "The hybrid's gaps of these glasses can miss those of real films by about 2 eV either way. Silica's is 9.9 eV against a measured 8.9 (Afanas'ev and Stesmans, 2000).", "The quick quench leaves defects in some films, such as molecules of water, or silicon with under four anions."], "this_stack": {"electron_barrier_ev": 4.639, "hole_barrier_ev": 3.49, "r2scan_gap_at_one_k_point_ev": 0.039}, "mean_of_all_stacks": {"electron_barrier_ev": 2.695, "hole_barrier_ev": 5.42, "percent_with_a_gap": 75.0}, "partly_crystallised": false, "strongest_bragg_peak_of_the_cations": 0.207, "closest_pair_across_without_hydrogen": {"atoms": "Se–O", "angstrom": 2.97}, "hydrogens_on_no_anion": 0, "oxygens_with_two_or_more_hydrogens": 1, "quench_ps": 14.7, "structure_from_learned_potential": {"lattice_angstrom": [[11.424, 0.0, 0.0], [-5.712, 9.894, 0.0], [0.0, 0.0, 27.895]], "sites_fractional": [["W", 0.1615, 0.6635, 0.0468], ["Se", 0.8269, 0.3274, 0.9874], ["Se", 0.829, 0.3302, 0.1068], ["W", 0.3272, 0.9958, 0.0476], ["Se", 0.9942, 0.6627, 0.987], ["Se", 0.9947, 0.6628, 0.1056], ["W", 0.1606, 0.1621, 0.0474], ["Se", 0.8264, 0.8292, 0.9877], ["Se", 0.8281, 0.8287, 0.1071], ["W", 0.3277, 0.4959, 0.0478], ["Se", 0.9939, 0.1615, 0.9877], ["Se", 0.9952, 0.1637, 0.107], ["W", 0.4939, 0.8281, 0.0483], ["Se", 0.1613, 0.4966, 0.9879], ["Se", 0.1599, 0.4967, 0.1062], ["W", 0.4956, 0.3299, 0.048], ["Se", 0.1612, 0.9962, 0.9876], ["Se", 0.1601, 0.9957, 0.1069], ["W", 0.6608, 0.6622, 0.0474], ["Se", 0.3292, 0.329, 0.9886], ["Se", 0.3273, 0.3288, 0.1072], ["W", 0.8281, 0.9958, 0.0479], ["Se", 0.4941, 0.6623, 0.9882], ["Se", 0.4943, 0.6614, 0.1076], ["W", 0.6615, 0.1625, 0.0481], ["Se", 0.3295, 0.8301, 0.9879], ["Se", 0.3264, 0.8288, 0.1073], ["W", 0.8275, 0.4954, 0.0467], ["Se", 0.4954, 0.1635, 0.9887], ["Se", 0.494, 0.1622, 0.1076], ["W", 0.9943, 0.8298, 0.0469], ["Se", 0.6606, 0.4961, 0.9875], ["Se", 0.6628, 0.4969, 0.107], ["W", 0.9944, 0.3291, 0.047], ["Se", 0.6604, 0.9941, 0.9896], ["Se", 0.6613, 0.9957, 0.1079], ["P", 0.4653, 0.3158, 0.8217], ["O", 0.9246, 0.3605, 0.3843], ["B", 0.3939, 0.0939, 0.8689], ["B", 0.1848, 0.3867, 0.8513], ["O", 0.5799, 0.95, 0.6108], ["O", 0.9504, 0.4417, 0.7474], ["O", 0.9539, 0.4887, 0.8376], ["P", 0.1533, 0.5171, 0.6501], ["O", 0.2788, 0.6128, 0.6817], ["O", 0.2779, 0.5191, 0.8432], ["O", 0.8192, 0.8323, 0.495], ["B", 0.3895, 0.1511, 0.34], ["O", 0.0573, 0.3914, 0.683], ["B", 0.6429, 0.3678, 0.7487], ["O", 0.0406, 0.6051, 0.2823], ["O", 0.8623, 0.7238, 0.7386], ["O", 0.7718, 0.5997, 0.494], ["P", 0.1391, 0.34, 0.2521], ["O", 0.6443, 0.6889, 0.7054], ["B", 0.5644, 0.9191, 0.4082], ["O", 0.268, 0.0655, 0.8751], ["O", 0.0428, 0.8241, 0.2777], ["O", 0.0453, 0.9497, 0.7441], ["B", 0.8521, 0.7354, 0.4865], ["O", 0.9773, 0.2706, 0.4525], ["O", 0.1093, 0.8153, 0.3859], ["B", 0.1949, 0.3196, 0.6134], ["P", 0.829, 0.3785, 0.3519], ["O", 0.1767, 0.3437, 0.8981], ["B", 0.5725, 0.1318, 0.7159], ["O", 0.5195, 0.4402, 0.4981], ["O", 0.4966, 0.2121, 0.8482], ["O", 0.1003, 0.4287, 0.2828], ["O", 0.7318, 0.8309, 0.5794], ["O", 0.6257, 0.5191, 0.3401], ["O", 0.8426, 0.9073, 0.707], ["O", 0.9614, 0.014, 0.5532], ["B", 0.0289, 0.1554, 0.8228], ["O", 0.1338, 0.2527, 0.5713], ["O", 0.8149, 0.2492, 0.8038], ["O", 0.8224, 0.7095, 0.3705], ["O", 0.0956, 0.0112, 0.6386], ["O", 0.3743, 0.8157, 0.7262], ["B", 0.7743, 0.5875, 0.343], ["B", 0.189, 0.002, 0.7467], ["B", 0.9916, 0.4583, 0.2711], ["O", 0.5194, 0.3992, 0.4145], ["B", 0.7105, 0.8289, 0.6962], ["O", 0.2411, 0.0485, 0.7928], ["O", 0.9232, 0.2219, 0.7359], ["B", 0.0918, 0.2755, 0.4643], ["O", 0.0969, 0.1743, 0.4884], ["O", 0.3259, 0.1433, 0.3829], ["B", 0.5755, 0.0592, 0.8872], ["O", 0.2101, 0.0856, 0.5442], ["O", 0.4762, 0.8005, 0.3867], ["B", 0.2154, 0.1056, 0.8322], ["B", 0.6108, 0.971, 0.66], ["O", 0.238, 0.2686, 0.6488], ["O", 0.5202, 0.6169, 0.3981], ["B", 0.6537, 0.0175, 0.4918], ["O", 0.8199, 0.615, 0.2925], ["P", 0.509, 0.9984, 0.576], ["B", 0.9244, 0.8658, 0.7292], ["P", 0.7757, 0.2974, 0.5044], ["O", 0.6327, 0.8787, 0.6812], ["O", 0.8232, 0.5054, 0.3657], ["P", 0.5145, 0.4942, 0.3758], ["O", 0.8976, 0.0935, 0.8057], ["O", 0.0888, 0.5815, 0.6255], ["O", 0.2881, 0.567, 0.3804], ["O", 0.1305, 0.0578, 0.3135], ["P", 0.8706, 0.4073, 0.7976], ["O", 0.5303, 0.9657, 0.5262], ["O", 0.3569, 0.1452, 0.6325], ["B", 0.4012, 0.0839, 0.604], ["B", 0.3367, 0.3193, 0.3113], ["B", 0.4711, 0.3524, 0.4606], ["B", 0.3502, 0.9213, 0.7335], ["O", 0.6667, 0.3508, 0.5064], ["O", 0.8636, 0.3952, 0.4629], ["O", 0.2496, 0.3244, 0.2795], ["O", 0.3572, 0.9458, 0.5931], ["O", 0.4448, 0.0119, 0.8863], ["B", 0.9751, 0.353, 0.7219], ["O", 0.2255, 0.9026, 0.731], ["B", 0.3239, 0.6226, 0.8105], ["O", 0.217, 0.3853, 0.4486], ["O", 0.6158, 0.0366, 0.3804], ["P", 0.2312, 0.5243, 0.432], ["O", 0.9289, 0.6507, 0.2133], ["P", 0.0615, 0.8709, 0.4229], ["O", 0.0271, 0.2102, 0.2348], ["O", 0.6095, 0.9273, 0.4529], ["O", 0.6747, 0.4889, 0.7185], ["B", 0.4213, 0.6711, 0.4032], ["B", 0.6413, 0.5879, 0.8388], ["P", 0.8673, 0.8599, 0.3593], ["O", 0.6111, 0.824, 0.8998], ["O", 0.3173, 0.2676, 0.8284], ["O", 0.4538, 0.0792, 0.3327], ["O", 0.5363, 0.1474, 0.5858], ["O", 0.213, 0.4472, 0.6168], ["O", 0.3906, 0.2377, 0.3059], ["O", 0.6963, 0.1006, 0.8922], ["O", 0.8406, 0.305, 0.55], ["O", 0.1768, 0.0016, 0.4489], ["O", 0.954, 0.4378, 0.2209], ["O", 0.272, 0.5982, 0.7649], ["O", 0.6469, 0.2673, 0.7213], ["O", 0.9315, 0.9555, 0.2541], ["O", 0.5081, 0.3251, 0.7698], ["O", 0.0966, 0.297, 0.819], ["O", 0.0845, 0.0859, 0.8402], ["P", 0.9569, 0.6701, 0.2679], ["P", 0.8066, 0.9165, 0.5392], ["O", 0.6916, 0.157, 0.4801], ["O", 0.7432, 0.4188, 0.7885], ["O", 0.2226, 0.4305, 0.2076], ["O", 0.5485, 0.4491, 0.8493], ["O", 0.2528, 0.1246, 0.7116], ["O", 0.9699, 0.9316, 0.4033], ["P", 0.1091, 0.1273, 0.5406], ["P", 0.6586, 0.4781, 0.5248], ["O", 0.8704, 0.3773, 0.2999], ["O", 0.3795, 0.2192, 0.4665], ["O", 0.4244, 0.7473, 0.8228], ["B", 0.9621, 0.3818, 0.4367], ["O", 0.3617, 0.6395, 0.4546], ["O", 0.6561, 0.0897, 0.29], ["O", 0.7653, 0.0131, 0.5166], ["O", 0.7655, 0.9003, 0.3551], ["O", 0.6588, 0.502, 0.5756], ["O", 0.6167, 0.0802, 0.6797], ["O", 0.6997, 0.6739, 0.8723], ["B", 0.8765, 0.1857, 0.7819], ["O", 0.3801, 0.4141, 0.3478], ["P", 0.2194, 0.1215, 0.6588], ["O", 0.6787, 0.2622, 0.3549], ["O", 0.0948, 0.5134, 0.4403], ["O", 0.6484, 0.6173, 0.7883], ["P", 0.7079, 0.6255, 0.7383], ["P", 0.3321, 0.0889, 0.4344], ["P", 0.6027, 0.1046, 0.3353], ["O", 0.4619, 0.0488, 0.742], ["P", 0.007, 0.9383, 0.2974], ["B", 0.3062, 0.6791, 0.7254], ["O", 0.4093, 0.021, 0.4397], ["O", 0.9755, 0.7729, 0.464], ["H", 0.9272, 0.5647, 0.2047], ["H", 0.9628, 0.0539, 0.2471], ["H", 0.8948, 0.3432, 0.2141], ["H", 0.2764, 0.5247, 0.2161], ["H", 0.4681, 0.7568, 0.8537], ["H", 0.2513, 0.4144, 0.9153], ["H", 0.6748, 0.9143, 0.8889], ["H", 0.6508, 0.7658, 0.8888]]}, "structure_after_r2scan": {"lattice_angstrom": [[11.424, 0.0, 0.0], [-5.712, 9.894, 0.0], [0.0, 0.0, 27.895]], "sites_fractional": [["W", 0.0935, 0.6112, 0.0379], ["Se", 0.7601, 0.2776, 0.9775], ["Se", 0.7618, 0.2801, 0.0978], ["W", 0.2631, 0.9466, 0.0382], ["Se", 0.9288, 0.6143, 0.977], ["Se", 0.9281, 0.6131, 0.0975], ["W", 0.0944, 0.1113, 0.0382], ["Se", 0.7628, 0.7801, 0.9778], ["Se", 0.7617, 0.7786, 0.0983], ["W", 0.2621, 0.4452, 0.0381], ["Se", 0.929, 0.1134, 0.9777], ["Se", 0.9293, 0.1145, 0.0982], ["W", 0.4274, 0.7798, 0.0386], ["Se", 0.095, 0.4462, 0.9778], ["Se", 0.0952, 0.4458, 0.098], ["W", 0.4282, 0.2816, 0.0386], ["Se", 0.0965, 0.9463, 0.9777], ["Se", 0.0959, 0.9459, 0.0982], ["W", 0.5956, 0.6124, 0.0376], ["Se", 0.2613, 0.2778, 0.9781], ["Se", 0.2604, 0.2786, 0.0985], ["W", 0.7643, 0.9465, 0.0385], ["Se", 0.4285, 0.614, 0.9782], ["Se", 0.4288, 0.6125, 0.0979], ["W", 0.5945, 0.1113, 0.0387], ["Se", 0.2609, 0.7788, 0.978], ["Se", 0.2599, 0.7783, 0.0982], ["W", 0.7633, 0.4469, 0.0373], ["Se", 0.4297, 0.1153, 0.979], ["Se", 0.4287, 0.1141, 0.0984], ["W", 0.9287, 0.7808, 0.038], ["Se", 0.5955, 0.4465, 0.9773], ["Se", 0.5974, 0.4475, 0.0978], ["W", 0.9281, 0.2805, 0.0377], ["Se", 0.5955, 0.9441, 0.9794], ["Se", 0.5961, 0.9453, 0.0987], ["P", 0.4971, 0.2955, 0.8276], ["O", 0.9275, 0.3777, 0.3962], ["B", 0.4069, 0.0585, 0.8667], ["B", 0.2351, 0.4095, 0.839], ["O", 0.5587, 0.9404, 0.6252], ["O", 0.9812, 0.4612, 0.7522], ["O", 0.9909, 0.5078, 0.8425], ["P", 0.1316, 0.5271, 0.6403], ["O", 0.2477, 0.6485, 0.668], ["O", 0.3297, 0.5321, 0.821], ["O", 0.7914, 0.8214, 0.5046], ["B", 0.4003, 0.1705, 0.3463], ["O", 0.0437, 0.4115, 0.6769], ["B", 0.6761, 0.3609, 0.755], ["O", 0.054, 0.6199, 0.2882], ["O", 0.8757, 0.7208, 0.7483], ["O", 0.7804, 0.6089, 0.494], ["P", 0.1515, 0.3568, 0.2543], ["O", 0.6493, 0.6675, 0.7168], ["B", 0.576, 0.9455, 0.4164], ["O", 0.2814, 0.034, 0.8707], ["O", 0.0562, 0.8385, 0.2833], ["O", 0.0503, 0.9494, 0.7493], ["B", 0.8492, 0.747, 0.4923], ["O", 0.9962, 0.3018, 0.4639], ["O", 0.112, 0.8244, 0.3961], ["B", 0.1813, 0.3285, 0.6138], ["P", 0.8421, 0.3999, 0.3603], ["O", 0.2303, 0.3992, 0.8883], ["B", 0.6052, 0.1344, 0.7142], ["O", 0.529, 0.459, 0.4992], ["O", 0.5165, 0.1792, 0.8498], ["O", 0.115, 0.4431, 0.2874], ["O", 0.7649, 0.891, 0.5884], ["O", 0.6389, 0.539, 0.3448], ["O", 0.8379, 0.8932, 0.716], ["O", 0.9859, 0.014, 0.5403], ["B", 0.0696, 0.1641, 0.8203], ["O", 0.1066, 0.2501, 0.5751], ["O", 0.8712, 0.2679, 0.8102], ["O", 0.8344, 0.7317, 0.3737], ["O", 0.1006, 0.0265, 0.6375], ["O", 0.3846, 0.8391, 0.7147], ["B", 0.7877, 0.6077, 0.3475], ["B", 0.194, 0.0124, 0.7441], ["B", 0.0048, 0.4725, 0.2779], ["O", 0.5145, 0.412, 0.4157], ["B", 0.7077, 0.8055, 0.7045], ["O", 0.2641, 0.0588, 0.7885], ["O", 0.9569, 0.2443, 0.7353], ["B", 0.1134, 0.3057, 0.4674], ["O", 0.1325, 0.2114, 0.4902], ["O", 0.3298, 0.1547, 0.3882], ["B", 0.5812, 0.013, 0.8777], ["O", 0.2402, 0.1332, 0.5505], ["O", 0.4959, 0.829, 0.3922], ["B", 0.2404, 0.1004, 0.8331], ["B", 0.6184, 0.9499, 0.6703], ["O", 0.2331, 0.2848, 0.6487], ["O", 0.5317, 0.6391, 0.4007], ["B", 0.6739, 0.0473, 0.4983], ["O", 0.833, 0.6295, 0.2969], ["P", 0.525, 0.0202, 0.5895], ["B", 0.9275, 0.8606, 0.7371], ["P", 0.7855, 0.3178, 0.5132], ["O", 0.6246, 0.8387, 0.6822], ["O", 0.8377, 0.5289, 0.372], ["P", 0.5236, 0.5158, 0.3781], ["O", 0.9409, 0.1064, 0.8021], ["O", 0.0599, 0.57, 0.6084], ["O", 0.3013, 0.6002, 0.3829], ["O", 0.1503, 0.0743, 0.3173], ["P", 0.9091, 0.4203, 0.8034], ["O", 0.5681, 0.0086, 0.5405], ["O", 0.3634, 0.1706, 0.6383], ["B", 0.4185, 0.1097, 0.615], ["B", 0.35, 0.3412, 0.3137], ["B", 0.478, 0.3683, 0.4628], ["B", 0.3591, 0.9447, 0.7183], ["O", 0.6725, 0.3656, 0.5143], ["O", 0.8849, 0.4262, 0.4766], ["O", 0.2606, 0.3348, 0.2804], ["O", 0.3695, 0.9782, 0.5958], ["O", 0.4506, 0.9689, 0.8812], ["B", 0.9914, 0.3719, 0.7217], ["O", 0.2325, 0.922, 0.7216], ["B", 0.3659, 0.6362, 0.7896], ["O", 0.231, 0.411, 0.4457], ["O", 0.6319, 0.0652, 0.3894], ["P", 0.2449, 0.5527, 0.434], ["O", 0.9464, 0.6667, 0.2179], ["P", 0.0681, 0.8891, 0.4309], ["O", 0.0382, 0.2276, 0.2371], ["O", 0.6093, 0.949, 0.4625], ["O", 0.7035, 0.4819, 0.7256], ["B", 0.4363, 0.6979, 0.4072], ["B", 0.6736, 0.56, 0.8474], ["P", 0.8822, 0.8824, 0.3629], ["O", 0.6104, 0.7818, 0.8871], ["O", 0.3519, 0.2575, 0.8362], ["O", 0.4673, 0.1007, 0.3396], ["O", 0.5611, 0.1657, 0.609], ["O", 0.2057, 0.4587, 0.6143], ["O", 0.4058, 0.2602, 0.3129], ["O", 0.7023, 0.0528, 0.8782], ["O", 0.8349, 0.3094, 0.5603], ["O", 0.1867, 0.0194, 0.4559], ["O", 0.9601, 0.4486, 0.2286], ["O", 0.2965, 0.6151, 0.7471], ["O", 0.6888, 0.2639, 0.728], ["O", 0.9507, 0.9734, 0.2579], ["O", 0.5384, 0.3115, 0.7754], ["O", 0.1466, 0.3033, 0.8121], ["O", 0.115, 0.0908, 0.8431], ["P", 0.9709, 0.6848, 0.2727], ["P", 0.8236, 0.9419, 0.5416], ["O", 0.7094, 0.1835, 0.4843], ["O", 0.7715, 0.4139, 0.796], ["O", 0.2323, 0.4489, 0.2099], ["O", 0.5879, 0.4209, 0.8583], ["O", 0.2361, 0.1396, 0.7134], ["O", 0.9827, 0.9529, 0.4075], ["P", 0.1241, 0.1498, 0.5415], ["P", 0.6657, 0.497, 0.5274], ["O", 0.8897, 0.3942, 0.3098], ["O", 0.3963, 0.2342, 0.4708], ["O", 0.4729, 0.7592, 0.8005], ["B", 0.9771, 0.4096, 0.4474], ["O", 0.3755, 0.6628, 0.4579], ["O", 0.6698, 0.1096, 0.2983], ["O", 0.7928, 0.0424, 0.516], ["O", 0.7838, 0.9269, 0.3573], ["O", 0.6675, 0.534, 0.5769], ["O", 0.6642, 0.0623, 0.6973], ["O", 0.7364, 0.6472, 0.8808], ["B", 0.9209, 0.2038, 0.7817], ["O", 0.3939, 0.4453, 0.3468], ["P", 0.2198, 0.1406, 0.6592], ["O", 0.69, 0.2864, 0.3611], ["O", 0.1099, 0.5415, 0.4454], ["O", 0.6651, 0.5934, 0.7983], ["P", 0.7243, 0.6123, 0.7476], ["P", 0.3407, 0.1022, 0.4395], ["P", 0.6167, 0.1282, 0.3432], ["O", 0.4678, 0.0752, 0.7175], ["P", 0.0247, 0.9567, 0.3016], ["B", 0.3088, 0.702, 0.7115], ["O", 0.4143, 0.0302, 0.4441], ["O", 0.9799, 0.8053, 0.4738], ["H", 0.9409, 0.5786, 0.2098], ["H", 0.979, 0.0711, 0.2505], ["H", 0.9053, 0.3534, 0.2219], ["H", 0.2864, 0.5433, 0.2181], ["H", 0.5135, 0.7577, 0.8313], ["H", 0.2954, 0.4871, 0.9006], ["H", 0.6774, 0.8761, 0.8814], ["H", 0.6617, 0.732, 0.8838]]}, "definitions": "The barrier for holes is the channel's valence edge less the insulator's, and that for electrons is the insulator's conduction edge less the channel's. By our own rule, the glass's valence edge passes over one filled level for every 20 anions, which in oxides usually puts it 0.2 to 0.7 eV under the highest, and with nitrogen can put it further. Its conduction edge passes over up to as many empty levels that are spread over fewer than ten atoms.", "run_times": ["r²SCAN and HSE06 on the channel in our DFT code, 2 runs (3 to 12 atoms): 24 to 45 s each on 16 vCPUs (AMD EPYC, Intel Xeon).", "melt, quench and vibrations of the glass with PET-MAD, 6 runs (116 atoms): 2,556 to 2,947 s each on 4 vCPUs (AMD EPYC).", "r²SCAN relaxation of the glass in our DFT code, 6 runs (116 atoms): 564 to 1,702 s each on 16 vCPUs (AMD EPYC).", "levels of the glass in our DFT code, once with HSE06 and twice with dielectric-dependent PBE0, 6 runs (116 atoms): 204 to 500 s each on 16 vCPUs (AMD EPYC).", "melt and quench of the film with PET-MAD, 16 runs (157 atoms): 1,180 to 2,728 s each on 4 vCPUs (AMD EPYC, Intel Xeon).", "relaxation of the sheet on the film with PET-MAD and D3, 16 runs (193 atoms): 499 to 856 s each on 4 vCPUs (AMD EPYC).", "r²SCAN+rVV10 relaxation of the stack in our DFT code, 16 runs (193 atoms): 77 to 169 s each on 16 vCPUs (AMD EPYC, Intel Xeon)."]}